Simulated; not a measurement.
{"formula": "KHfS2F", "space_group": "P2_1/m", "property": "point defect", "of": {"defect": "interstitial S"}, "method": {"name": "HSE06 supercell at one k-point, with the atoms held where r²SCAN left them after a search in PBEsol, and corrected for its size", "program": "VASP 6.6.1, with our DFT code for the band gap and the permittivities, and pydefect 0.10.1 for the correction"}, "notes": ["Charges from +4 to −2 were calculated, in a supercell of 50 atoms whose images lie 10.3 Å apart. There, at one mean-value k-point, away from Γ, VASP relaxed 32 defect structures with PBEsol, and then, with r²SCAN, the best at each charge that the defect held. A relaxation stops, often at its first step in the second functional, once it is predicted to gain under 4 meV more in the first or 8 meV in the second, and that gain is counted. One that runs out of steps may have up to 50 meV left. The size correction (after Kumagai and Oba) uses a static permittivity of 6 to 27 by axis.", "VASP then ran HSE06 on six of the defect's structures and on the perfect cell, with the atoms held. Those are the states that were stable in r²SCAN or might become so, and the hybrid hasn't tested any other charge. The valence-band top is the perfect cell's highest level, moved by r²SCAN's step from its k-point to the true top, and the gap of 2.7 eV is HSE06's by our DFT code. These values leave out spin–orbit coupling, which hardly changes the ground state's gap.", "Only its likeliest places were calculated, so a lower one may have been missed. Only the nearest neighbours are listed, so longer bonds may be left out.", "The remaining notes are on the crystal's structure and ground state.", "The gap in r²SCAN is typically 20 to 30% too narrow, by our tests."], "caution": "Some of these results are doubtful; see the notes after them.", "structure": {"cell": {"a": 7.565, "b": 3.702, "c": 8.61, "beta": 107.87}, "sites": [["K", "2e", 0.203, 0.25, 0.3039], ["Hf", "2e", 0.3259, 0.25, 0.8231], ["S", "2e", 0.657, 0.25, 0.3662], ["S", "2e", 0.6822, 0.25, 0.9657], ["F", "2e", 0.0506, 0.25, 0.7591]], "relaxed_in": "r²SCAN", "starting_structure": "a guess, made by putting other elements into another crystal's structure, and relaxing or resizing it with learned potentials"}, "values": {"host_band_gap_eV": 2.75, "stable_charges": [2, 0], "transition_levels": [{"charges": "+2/0", "above_valence_band_eV": 0.5, "below_conduction_band_eV": 2.25}]}, "ground_state": {"method": "r²SCAN", "program": "our DFT code", "energy_above_hull_meV_per_atom": 0, "magnetic_order": "none"}, "notes_on_the_results": {"notes": ["As the Fermi level rises through the gap, the defect's charge goes from +2 to 0. (+2/0) lies 0.50 eV above the valence-band top and 2.25 eV below the conduction-band bottom. It takes more than one electron at once (negative U), and there the charge +1 lies 0.40 eV higher. No negative state was found to be stable in the gap (though −2 misses by only 0.01 eV).", "Counting from the valence-band top, the study from r²SCAN's energies, in the same gap, has (+2/0) at 0.43 eV; (0/−1) at 2.74 eV; (−1/−2) at 2.74 eV.", "At a charge of 0, it has 1 S at 2.06 Å, and one S atom has moved 0.7 Å away from it. At a charge of +2, it has 2 S at 2.08 Å, and one S atom has moved 0.9 Å off its site.", "At a charge of +4 and −2 at least one starting structure didn't settle, or rearranged the whole cell, and is left out. Not every starting structure settled in the search for a distortion that traps a hole at a charge of −2, so a lower state at a charge of −1 may have been missed.", "HSE06 often makes so wide a gap too narrow, by a few tenths of an eV or, in the widest, by over 2 eV, so levels may lie further from one edge or both than is given, and one just inside the true gap may be missed."], "on_the_method": {"known_error": "This sort of defect wasn't checked systematically, but donors' levels deeper than 0.1 eV were 0.3 eV from measured ones on average, and anion vacancies' 0.5 eV."}}, "run_times": {"this_property": ["Our DFT code, r²SCAN single point (10 atoms, 36 k-points): 15 s on 4 vCPUs (Intel Xeon).", "Our DFT code, HSE06 single point with band energies (10 atoms, 48 k-points, bands at 2 k-points): 1.9 min on 16 vCPUs (Intel Xeon).", "Our DFT code, r²SCAN single point with band energies (10 atoms, 80 k-points, bands at 4 k-points): 20 s on 4 vCPUs (Intel Xeon).", "Our DFT code, r²SCAN DFPT Γ-point phonons, permittivity and Born charges with their ground state (10 atoms, 72 k-points, further k-points of its own for the field's response): 42 s on 16 vCPUs (AMD EPYC).", "pydefect, finite-size charge corrections, 43 runs: 2 to 3 s each on 4 vCPUs, summing to 92 s.", "Its runs, timed or not, include those on the perfect crystal, and the semilocal search for the defect's structures."]}}